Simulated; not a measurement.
{"formula": "C12H10N2NiO4", "space_group": "C2/c", "property": "band gap and magnetic moments under pressure", "method": {"name": "r²SCAN+rVV10, from cells of slightly less and more volume with the shape and atoms relaxed, at 0 K", "program": "dft", "known_error": "In our tests of r²SCAN on nine mostly stiff crystals without moments, the gap's dE/d ln V was on average 1.0 eV from the measured one and its dE/dP 7 meV per GPa, though a soft crystal's error per GPa can be many times that, and those tests say nothing of a magnet's slopes."}, "notes": ["Its molecules, chains or layers are only weakly bound to one another, so the modulus, and any slope per GPa, is rough.", "The remaining notes are on the crystal's structure and ground state.", "Without a U, the gap in r²SCAN+rVV10 of a compound with moments on an open d shell can be several times too narrow.", "r²SCAN+rVV10 can choose the wrong magnetic order, or give one to a crystal that really has none."], "values": {"gap_slope_with_pressure_meV_per_GPa": -173, "gap_slope_with_log_volume_eV": 2.1, "least_direct_gap_slope_with_log_volume_eV": 2.1, "log_moment_slope_with_log_volume": -0.03, "hydrostatic_bulk_modulus_GPa": 12.1}, "structure": {"cell": {"a": 14.065, "b": 10.445, "c": 8.633, "beta": 89.71}, "sites": [["N", "8f", 0.0907, 0.22, 0.155], ["H", "8f", -0.0071, 0.1702, 0.9893], ["H", "8f", 0.1003, 0.015, 0.8556], ["H", "8f", 0.1971, 0.2614, 0.31], ["H", "8f", 0.1869, 0.3935, 0.8056], ["H", "8f", 0.2354, 0.5178, 0.0394], ["Ni", "4e", 0, 0.3517, 0.25], ["C", "8f", 0.0445, 0.4642, 0.5301], ["C", "8f", 0.0644, 0.1526, 0.0302], ["C", "8f", 0.1246, 0.0666, 0.9568], ["C", "8f", 0.1791, 0.2039, 0.2097], ["C", "8f", 0.2155, 0.0484, 0.0151], ["C", "8f", 0.2432, 0.1187, 0.1439], ["O", "8f", 0.0751, 0.3721, 0.4504], ["O", "8f", 0.0802, 0.4965, 0.1538]], "relaxed_in": "r²SCAN+rVV10", "starting_structure": "a measured one from the Crystallography Open Database"}, "ground_state": {"method": "r²SCAN+rVV10", "program": "dft", "energy_above_hull_meV_per_atom": 190, "band_gap_eV": 2.57, "magnetic_order": "antiferromagnetic"}, "notes_on_the_results": {"notes": ["With 2% less and more volume (steps of 0.02 in ln V), and the shape and atoms relaxed, in the same magnetic order, the pressure changes by +0.26 and −0.23 GPa, which is a bulk modulus of 12.1 GPa. Each 1% of volume changes a by 0.16%, b by 0.41% and c by 0.44%, and the angles too.", "The r²SCAN+rVV10 gap changes by −42 meV when squeezed and by +42 meV when stretched, so dE/d ln V is 2.10 eV and dE/dP is −173.2 meV per GPa.", "The gap stays direct, so the least direct gap has nearly the same slope.", "The integral of the spin density's size, which is 0.08 μB per atom, changes by +0.06% when squeezed and by −0.06% when stretched, so d ln m/d ln V is −0.03.", "The remaining notes are on the crystal's structure and ground state.", "Its volume ends 6% smaller than in the measured structure from which it began. The calculation leaves out thermal and zero-point expansion."]}, "run_times": {"this_property": ["r²SCAN+rVV10 relaxation in a fixed cell, 9 runs (58 atoms, 72 k-points, spin-polarised): from 1.8 min (4 steps) to 6.3 min (7 steps) on 16 vCPUs (Intel Xeon), summing to 34 min.", "r²SCAN+rVV10 single point with band energies, 3 runs (58 atoms, 72 k-points, bands at 26 k-points, spin-polarised): 71 s to 2.4 min each on 16 vCPUs (Intel Xeon), summing to 5.9 min.", "Together these used 11 vCPU-hours."]}}